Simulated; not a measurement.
{"formula": "Ca3YPu2N6", "space_group": "C2/m", "property": "magnetic ground state among collinear orders", "method": {"name": "r²SCAN", "program": "dft", "known_error": "On compounds of Ce, Yb and the actinides in our tests, it told rightly whether a magnet has a net moment or is an antiferromagnet in 29 of 41, and gave moments to 30 of 43 that have no magnetic order."}, "notes": ["The moments are spins alone, and a site's is that within a sphere whose radius is about 0.4 of its atom's shortest bond.", "A label such as N1 counts that element's sites, in the structure's order.", "The values with spin–orbit coupling rest on a further run, with no atom moved and the spins started along c. All the others leave it out. A small change in an actinide's spin doesn't show that the coupling matters little.", "The polarisation is averaged over about 0.1 eV.", "A partly filled 5f shell has several states in r²SCAN, and a calculation can end in one that is up to 0.1 eV per atom above the lowest, with another gap and another ranking of the magnetic orders. In our tests, r²SCAN's volumes for metals with moments on plutonium ran from 6% too small to 10% too large.", "The moments on plutonium are the spins alone, without the orbital moment, which opposes the spin and is usually as large or larger. The real moments on plutonium, and their order, may be quite different, and in many such metals they vanish.", "r²SCAN can give a metal moments that are too large, or that the real one lacks, and can choose the wrong order."], "caution": "Some of these results are doubtful; see the notes after them.", "structure": {"cell": {"a": 15.081, "b": 3.483, "c": 6.975, "beta": 103.48}, "sites": [["Ca", "2a", 0, 0, 0], ["Ca", "4i", 0.3345, 0, 0.6671], ["Y", "2c", 0, 0, 0.5], ["Pu", "4i", 0.3352, 0, 0.1708], ["N", "4i", 0.164, 0, 0.6052], ["N", "4i", 0.1754, 0, 0.0636], ["N", "4i", 0.4883, 0, 0.2536]], "relaxed_in": "r²SCAN", "starting_structure": "a calculated one from the Alexandria database"}, "values": {"magnetic_order": "ferromagnetic", "kind_of_order_is_decided_in_this_method": false, "net_moment_μB_per_formula_unit": 7.0, "magnetisation_T": 0.46, "site_moments_μB": {"Pu": 3.4, "N1": -0.15, "N2": -0.21, "N3": -0.11}, "spin_polarisation_at_fermi_level_percent": 100, "whole_band_gap_of_the_insulating_spin_eV": 2.0, "with_spin_orbit": {"sizes_of_spin_moments_μB": {"Pu": 3.18, "N": 0.13}, "net_spin_moment_μB_per_formula_unit": 6.7}, "without_it_on_the_same_k_points": {"sizes_of_spin_moments_μB": {"Pu": 3.4, "N": {"from": 0.11, "to": 0.21}}, "net_spin_moment_μB_per_formula_unit": 7.0}, "list_of_orders": [{"order": "parallel spins", "energy_meV_per_magnetic_atom": 0}, {"order": "spins opposed in none of the Pu–Pu pairs at 3.48 Å, none at 3.53 Å, none at 5.93 Å and all at 5.99 Å", "energy_meV_per_magnetic_atom": 1.5}, {"order": "spins opposed in none of the Pu–Pu pairs at 3.48 Å, none at 3.53 Å, all at 5.93 Å and all at 5.99 Å", "energy_meV_per_magnetic_atom": 4.4}, {"order": "spins opposed in none of the Pu–Pu pairs at 3.48 Å, none at 3.53 Å, all at 5.93 Å and none at 5.99 Å", "energy_meV_per_magnetic_atom": 5.3}, {"order": "spins opposed in all of the Pu–Pu pairs at 3.48 Å, half at 3.53 Å, all at 5.93 Å and all at 5.99 Å", "energy_meV_per_magnetic_atom": 138}]}, "ground_state": {"method": "r²SCAN", "program": "dft", "energy_above_hull_meV_per_atom": 0}, "notes_on_the_results": {"notes": ["By their coarse meshes of k-points, the list's energies can be several meV off.", "The magnetic order is undecided, since the lowest states are too close to rank with confidence. One of them has opposed spins and no net moment, and the values are for another.", "This is the lowest state found from 13 collinear starts. The list's distances and energies, per Pu, are from rougher runs with fewer k-points, on the structure relaxed from parallel spins. With the full k-points, and relaxed only where that promised a gain, the best other state lies 1.1 meV per Pu higher. The list leaves out further states, from +37 up.", "It is a half-metal, with its gap in the minority spin. DFT can miss strong correlation in the 5f bands of plutonium, so the real states at the Fermi level may be quite different.", "Spin–orbit coupling takes the ground state's density of states at the Fermi level from 0.32 to 0.39 per eV per atom."]}}